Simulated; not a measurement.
{"material": "amorphous SiO₂/largely crystalline HfO₂ with an oxide layer of 75% In and 25% La", "family": "dipole layers between amorphous silica and largely crystalline hafnia", "design": {"dopant": "La", "codopant": "In", "share": 75}, "added_cations_1e14_per_cm2": {"In": 5.44, "La": 1.81}, "method": "Learned potentials made this structure. NEP89 quenched the two films, and PET-MAD relaxed them, and then, with every mass set to 25 u, melted the middle of the stack at 5000 K, held it at 3200 K for 4.5 ps, cooled it to 1400 K in 9 ps and then to 100 K, and relaxed it. r²SCAN at 500 eV (PAW, Γ point, dipole correction) then relaxed it for up to 12 steps, towards 0.12 eV/Å. Atoms tagged 0 stayed where the potentials put them, and those tagged 2 moved as one body. The undoped stacks' and crystalline oxides' values were calculated beforehand in the DFT code, with the same PAW files. A threshold shift is the vacuum step of a blank, which is the same stack with a layer of HfO₂, less this stack's.", "check_against_measurements": "This method missed its check: for six elements, differences between mean shifts were 0.32 V off, where 0.25 was allowed and predicting no change gives 0.44. That supports a large change's direction, and not its size. The other quantities are unchecked. No measured shift was compared for In.", "limits": "There is no silicon channel, gate metal or fixed charge, and the layer was put at the interface by hand. The potentials have no explicit long-range electrostatics. PET-MAD's energies favour large dipoles more than r²SCAN's do, so it probably exaggerates differences between layers. The slab's free faces can set its gap. The melt's height is fixed by an assumed volume for each oxide, which the added thickness mostly repeats.", "note": "This is one small glass. Its step scatters from glass to glass by 0.6 to 1.2 V, depending on the layer, so only the mean of many is a prediction. A state's shares are as the DFT code divides it among the atoms, and another division would give other shares.", "zero_of_the_shifts": "The blank only adds HfO₂ to HfO₂, which should shift nothing, yet its vacuum step lies 0.26 ± 0.05 V from that of the stack with no layer, for an unknown cause. So the zero of these shifts is unsure by about that much, and those from the blank were mostly more negative than the measured ones. This layer's mean shift is negative from the blank and positive from the stack with no layer, so the calculation doesn't show which way it moves a threshold.", "threshold_shift_of_all_cells_V": {"mean": -0.252, "standard_error": 0.069, "cells": 127, "mean_from_the_stack_with_no_layer": 0.016}, "r2SCAN": {"vacuum_step_hafnia_less_silica_eV": -0.466, "slab_gap_eV": 3.128, "highest_filled_state_shares": {"O": 0.94, "Si": 0.0, "Hf": 0.04, "La": 0.0, "In": 0.01}, "lowest_empty_state_shares": {"O": 0.57, "Si": 0.03, "Hf": 0.04, "La": 0.02, "In": 0.34}, "threshold_shift_V": -1.142, "largest_force_left_eV_per_angstrom": 0.599, "dopants": {"In": {"effective_coordination_number": 4.58, "oxygen_bond_angstrom": 2.102, "share_of_its_oxygens_on_Si": 0.23, "share_of_its_oxygens_on_Hf": 0.68}, "La": {"effective_coordination_number": 5.43, "oxygen_bond_angstrom": 2.445, "share_of_its_oxygens_on_Si": 0.82, "share_of_its_oxygens_on_Hf": 0.36}}, "Si_O_Si_bridges": 41, "oxygens_on_one_Si": 14, "O_O_bonds": 0}, "structure_from_the_learned_potentials": {"cell_angstrom": [10.5, 10.5, 29.0], "elements": "O O O Si O Si O Si O O O Si Si O Si O Si O O Si O O O Si Si O O O Si Si O Si O Si O Si O Si O Si O O Si O Si O O O O Si O O O O O O O O O O Si O Si O Si O O O O O Si O Hf Hf O Hf O O O O O O Hf O Hf Hf O Hf O Hf O O O O O Hf Hf Hf O O Hf O Hf O O O O Hf Hf O O O Hf O O O Hf O O Hf O O O Hf O O O O O O Hf O Hf O O O Hf O O Hf O O Hf O O La In In In O O In O O O In In O O O O O O La", "tags": "11101001101000111110100100000011100101010110010010110101001111001000111022211212212212111122111211121212112121212212112221222121211121221212122111111111111111111111", "positions_angstrom": [[2.97, 5.607, 9.971], [5.42, 1.01, 12.522], [4.577, 0.618, 9.908], [3.048, 6.274, 8.447], [7.478, 6.262, 11.562], [3.704, 4.766, 5.982], [3.866, 1.414, 7.492], [4.29, 1.277, 11.41], [0.526, 9.637, 12.228], [5.513, 8.206, 5.367], [5.728, 5.685, 9.651], [8.765, 9.824, 6.3], [5.03, 0.634, 8.309], [2.208, 0.648, 5.543], [2.092, 9.559, 11.689], [2.268, 4.393, 15.348], [5.638, 7.173, 9.002], [8.525, 8.583, 11.664], [8.5, 1.801, 9.85], [8.962, 6.721, 6.491], [9.372, 7.635, 17.321], [8.94, 5.704, 7.771], [10.147, 10.12, 5.455], [0.21, 8.586, 17.219], [7.987, 1.631, 8.286], [7.657, 6.452, 5.52], [0.04, 3.918, 8.928], [5.44, 9.821, 7.418], [5.764, 9.775, 5.81], [8.961, 4.293, 8.567], [2.869, 0.52, 12.017], [3.929, 4.254, 15.221], [0.784, 1.312, 8.849], [3.611, 1.467, 5.892], [2.461, 5.691, 5.379], [7.104, 7.846, 11.539], [8.666, 0.412, 7.49], [9.094, 2.043, 11.357], [1.766, 6.825, 7.626], [0.846, 10.217, 9.081], [6.324, 6.992, 7.564], [8.076, 4.439, 9.881], [2.904, 4.189, 10.823], [6.371, 1.542, 8.359], [6.106, 6.777, 5.959], [8.945, 0.58, 12.022], [8.414, 3.063, 7.637], [5.112, 5.533, 5.556], [2.007, 9.604, 10.048], [1.471, 6.856, 6.017], [6.363, 8.158, 10.091], [9.965, 9.765, 9.831], [4.819, 0.511, 5.215], [1.725, 5.355, 17.879], [8.879, 8.308, 6.896], [3.851, 2.88, 11.428], [3.632, 4.993, 7.602], [3.628, 3.132, 5.569], [2.664, 8.288, 12.458], [0.229, 2.35, 11.135], [9.605, 9.734, 11.426], [3.91, 8.151, 14.997], [1.202, 9.896, 5.962], [1.726, 8.403, 5.482], [6.816, 5.07, 10.659], [1.096, 9.805, 7.566], [4.09, 7.516, 8.645], [7.354, 10.024, 5.483], [6.109, 4.078, 11.67], [2.287, 3.208, 9.689], [0.801, 2.696, 9.624], [10.402, 6.494, 5.749], [4.152, 9.406, 23.351], [9.409, 9.401, 23.363], [5.299, 0.653, 23.785], [2.84, 9.576, 19.56], [9.791, 4.909, 15.997], [0.373, 2.401, 21.966], [6.76, 2.502, 18.145], [5.625, 5.905, 21.966], [5.295, 4.156, 23.78], [7.478, 9.506, 18.048], [4.148, 5.903, 23.35], [8.155, 2.402, 21.78], [0.389, 0.793, 18.207], [1.49, 0.653, 22.248], [1.774, 4.132, 20.228], [8.411, 6.262, 16.051], [1.408, 8.044, 16.29], [8.517, 5.839, 19.751], [0.376, 9.403, 21.968], [8.15, 5.905, 21.779], [9.468, 0.722, 19.638], [9.45, 4.134, 19.475], [9.563, 2.267, 17.535], [1.485, 7.652, 22.244], [5.778, 4.34, 18.319], [2.833, 2.422, 19.691], [9.59, 7.447, 20.101], [2.859, 0.658, 23.723], [8.16, 9.268, 16.05], [0.052, 7.648, 23.778], [2.84, 5.733, 19.482], [5.295, 7.654, 23.781], [0.265, 9.196, 18.755], [4.096, 0.822, 19.549], [8.113, 0.654, 23.741], [0.843, 3.931, 16.84], [4.15, 2.403, 23.353], [4.488, 9.062, 18.355], [2.898, 5.9, 21.761], [2.288, 7.646, 19.951], [1.486, 4.151, 22.246], [2.904, 9.414, 21.763], [1.68, 2.426, 17.988], [5.63, 9.406, 21.971], [8.712, 9.203, 19.781], [7.068, 5.73, 14.596], [2.856, 4.154, 23.719], [9.407, 2.399, 23.363], [0.37, 5.9, 21.963], [6.145, 8.101, 12.816], [8.11, 7.654, 23.736], [6.74, 4.154, 22.262], [0.052, 4.15, 23.78], [7.003, 0.688, 20.167], [2.903, 2.401, 21.762], [7.386, 5.802, 17.888], [2.856, 7.655, 23.713], [7.073, 7.699, 20.091], [5.613, 7.176, 14.462], [4.699, 6.149, 18.703], [9.404, 5.899, 23.362], [4.072, 2.841, 14.415], [8.109, 4.152, 23.736], [8.159, 9.411, 21.78], [8.289, 2.451, 19.545], [0.056, 0.65, 23.783], [1.589, 0.684, 20.088], [6.745, 0.654, 22.265], [7.726, 0.371, 15.042], [5.629, 2.404, 21.972], [6.74, 7.654, 22.263], [8.836, 7.84, 14.863], [6.522, 7.85, 16.167], [1.811, 2.626, 13.381], [3.572, 9.497, 16.454], [7.191, 4.101, 13.348], [5.834, 0.549, 18.409], [4.254, 5.627, 14.323], [0.377, 2.467, 15.135], [8.895, 2.072, 15.543], [7.098, 2.927, 14.992], [10.05, 10.032, 16.572], [2.118, 4.564, 12.194], [5.738, 1.37, 14.559], [6.028, 7.676, 18.308], [4.171, 3.814, 19.333], [2.193, 10.281, 17.694], [6.944, 4.253, 20.112], [8.747, 3.125, 12.465], [4.821, 4.271, 16.543], [5.092, 0.418, 16.305], [2.078, 6.945, 14.202]]}, "structure_after_r2SCAN": {"cell_angstrom": [10.5, 10.5, 29.0], "elements": "O O O Si O Si O Si O O O Si Si O Si O Si O O Si O O O Si Si O O O Si Si O Si O Si O Si O Si O Si O O Si O Si O O O O Si O O O O O O O O O O Si O Si O Si O O O O O Si O Hf Hf O Hf O O O O O O Hf O Hf Hf O Hf O Hf O O O O O Hf Hf Hf O O Hf O Hf O O O O Hf Hf O O O Hf O O O Hf O O Hf O O O Hf O O O O O O Hf O Hf O O O Hf O O Hf O O Hf O O La In In In O O In O O O In In O O O O O O La", "tags": "11101001101000111110100100000011100101010110010010110101001111001000111022211212212212111122111211121212112121212212112221222121211121221212122111111111111111111111", "positions_angstrom": [[2.973, 5.561, 9.958], [5.62, 1.114, 12.325], [4.574, 0.557, 9.874], [3.048, 6.274, 8.447], [7.408, 6.245, 11.532], [3.704, 4.766, 5.982], [3.866, 1.414, 7.492], [4.328, 1.219, 11.358], [0.664, 9.499, 12.157], [5.513, 8.206, 5.367], [5.744, 5.711, 9.582], [8.765, 9.824, 6.3], [5.03, 0.634, 8.309], [2.208, 0.648, 5.543], [2.22, 9.418, 11.569], [2.205, 4.032, 15.096], [5.645, 7.204, 8.989], [8.613, 8.494, 11.59], [8.479, 1.722, 9.849], [8.962, 6.721, 6.491], [9.45, 7.091, 16.852], [8.94, 5.704, 7.771], [10.147, 10.12, 5.455], [0.262, 8.058, 16.743], [7.987, 1.631, 8.286], [7.657, 6.452, 5.52], [0.04, 3.918, 8.928], [5.44, 9.821, 7.418], [5.764, 9.775, 5.81], [8.961, 4.293, 8.567], [3.055, 0.309, 12.055], [3.852, 3.895, 14.935], [0.706, 1.316, 8.817], [3.611, 1.467, 5.892], [2.461, 5.691, 5.379], [7.146, 7.843, 11.479], [8.666, 0.412, 7.49], [9.079, 1.942, 11.342], [1.766, 6.825, 7.626], [0.864, 10.233, 9.061], [6.324, 6.992, 7.564], [8.1, 4.428, 9.89], [2.886, 4.115, 10.776], [6.371, 1.542, 8.359], [6.106, 6.777, 5.959], [9.11, 0.477, 12.017], [8.414, 3.063, 7.637], [5.112, 5.533, 5.556], [2.088, 9.686, 9.962], [1.471, 6.856, 6.017], [6.406, 8.193, 10.037], [10.027, 9.691, 9.8], [4.819, 0.511, 5.215], [1.678, 5.063, 17.52], [8.879, 8.308, 6.896], [3.764, 2.768, 11.388], [3.632, 4.993, 7.602], [3.628, 3.132, 5.569], [2.753, 8.028, 12.088], [0.188, 2.364, 11.112], [9.721, 9.624, 11.396], [3.933, 7.591, 14.588], [1.202, 9.896, 5.962], [1.726, 8.403, 5.482], [6.806, 5.075, 10.594], [1.096, 9.805, 7.566], [4.09, 7.516, 8.645], [7.354, 10.024, 5.483], [5.944, 4.034, 11.405], [2.277, 3.162, 9.617], [0.778, 2.686, 9.603], [10.402, 6.494, 5.749], [4.254, 8.905, 22.86], [9.511, 8.9, 22.872], [5.4, 0.152, 23.294], [2.749, 9.044, 19.066], [9.688, 4.339, 15.533], [0.474, 1.9, 21.475], [6.725, 1.984, 17.714], [5.726, 5.404, 21.475], [5.397, 3.654, 23.289], [7.493, 8.999, 17.588], [4.25, 5.401, 22.859], [8.256, 1.9, 21.289], [0.422, 0.313, 17.674], [1.592, 0.152, 21.757], [1.848, 3.627, 19.742], [8.379, 5.764, 15.574], [1.477, 7.608, 15.792], [8.611, 5.397, 19.226], [0.477, 8.902, 21.477], [8.252, 5.403, 21.288], [9.543, 0.183, 19.154], [9.617, 3.775, 18.575], [9.419, 1.674, 17.132], [1.586, 7.15, 21.753], [5.832, 3.859, 17.899], [2.88, 1.888, 19.207], [9.663, 6.996, 19.604], [2.96, 0.156, 23.232], [8.176, 8.814, 15.598], [0.154, 7.146, 23.287], [2.896, 5.264, 19.08], [5.396, 7.152, 23.29], [0.494, 8.68, 18.249], [4.108, 0.248, 19.126], [8.215, 0.152, 23.25], [0.617, 3.608, 16.781], [4.251, 1.901, 22.862], [4.358, 8.424, 17.91], [2.999, 5.398, 21.27], [2.273, 7.126, 19.576], [1.588, 3.65, 21.754], [3.005, 8.913, 21.272], [1.59, 2.017, 17.595], [5.732, 8.905, 21.48], [8.756, 8.737, 19.309], [6.999, 5.217, 14.21], [2.957, 3.653, 23.228], [9.508, 1.897, 22.872], [0.472, 5.399, 21.472], [6.184, 8.135, 12.738], [8.211, 7.152, 23.245], [6.842, 3.652, 21.771], [0.153, 3.649, 23.289], [7.1, 0.186, 19.662], [3.004, 1.9, 21.271], [7.4, 5.358, 17.431], [2.957, 7.154, 23.222], [7.15, 7.208, 19.607], [5.642, 6.738, 14.066], [4.798, 5.638, 18.458], [9.506, 5.398, 22.871], [4.032, 2.415, 14.254], [8.21, 3.651, 23.245], [8.26, 8.91, 21.289], [8.327, 1.92, 18.99], [0.158, 0.149, 23.292], [1.607, 0.202, 19.609], [6.846, 0.153, 21.774], [7.744, -0.04, 14.664], [5.731, 1.902, 21.481], [6.841, 7.153, 21.772], [8.798, 7.366, 14.41], [6.532, 7.365, 15.75], [1.757, 2.34, 13.31], [3.467, 8.901, 16.016], [6.639, 3.421, 13.157], [5.82, 0.016, 18.0], [4.257, 5.131, 13.881], [0.365, 1.946, 14.946], [8.842, 1.763, 15.097], [6.924, 2.478, 14.906], [10.075, 9.489, 16.127], [2.041, 4.481, 12.109], [5.706, 0.845, 14.412], [6.025, 7.188, 17.866], [4.249, 3.24, 18.853], [2.27, 9.996, 17.176], [7.166, 3.736, 19.61], [8.555, 2.93, 12.456], [4.805, 4.045, 16.196], [5.074, -0.234, 15.981], [2.115, 6.424, 13.672]]}, "run_times": ["melt and quench of 2 cells with the learned potential PET-MAD, 64 runs (164 atoms): 2,007 to 5,425 s each on 4 vCPUs (AMD EPYC, Intel Xeon).", "r²SCAN relaxation, 127 runs (164 atoms): 134 to 1,088 s each on 16 vCPUs (AMD EPYC, Intel Xeon).", "HSE06 single point, 4 runs (164 atoms): 428 to 749 s each on 16 vCPUs (AMD EPYC)."]}